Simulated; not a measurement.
{"property": "capture of carriers at a defect's level", "host": "Hf₀.₅Zr₀.₅O₂ in hafnia's polar orthorhombic form, with Hf and Zr in alternate (001) planes", "formula": "HfZrO4", "space_group": "Pc", "defect": "Ti on a site of Hf", "symbol": "Ti_Hf", "level": "(0/-1)", "series": ["Capture at the levels of Ti_Hf in Hf₀.₅Zr₀.₅O₂ in hafnia's polar orthorhombic form, with Hf and Zr in alternate (001) planes", "Capture at the (0/-1) level of Ti_Hf in Hf₀.₅Zr₀.₅O₂ in hafnia's polar orthorhombic form, with Hf and Zr in alternate (001) planes, alone and with a neighbouring defect", "Capture at the (0/-1) level of defects on a site of Hf in Hf₀.₅Zr₀.₅O₂ in hafnia's polar orthorhombic form, with Hf and Zr in alternate (001) planes", "Capture at the (0/-1) level of Ti on a cation's site, in several hosts"], "method": "Every value is calculated by DFT, and not measured, in our plane-wave PAW DFT code. Each is under its method's name: the screened hybrid HSE06; DD-r²SCAN, which is r²SCAN with a share of 1/ε∞ = 0.205 of unscreened exact exchange; the middle-range hybrid HISS; or plain r²SCAN, whose gap is too narrow. The cell has 144 sites, on r²SCAN's lattice, with one mean-value k-point and smooth cutoffs centred on 510 eV (HSE06 and HISS) and 540 eV (DD-r²SCAN and r²SCAN). Each charge's start came from a search of many sites, shapes and spins in r²SCAN and HSE06, on an earlier build. HSE06 relaxed those starts. To find two states that a downhill path joins, one charge's structure is then given the other charge and relaxed. Each method relaxed both states at those spins, and followed each along the line through the minima, with closed shells kept unpolarised. Lower electronic states were searched for at both minima's structures, and not at the other points. The points take a looser SCF tolerance than the default, which moved a test's energy by under 0.2 meV. Where the carrier leaves its orbital on the defect, the difference of the two curves is extended as a straight line. Levels have Kumagai and Oba's correction (Phys. Rev. B 89, 195205), and count from that method's own band edges. The ions beyond the cell are added, as a second vibration that a point charge displaces, to the relaxation energies, Huang–Rhys factors, light, barriers and cross-sections. Cross-sections follow Alkauskas, Yan and Van de Walle (Phys. Rev. B 90, 075202), on each method's anharmonic curves. All take HSE06's electron–phonon coupling with the bands within 26 meV of the edge, uncorrected for the cell's charge, and a point charge's Sommerfeld factor at HSE06's harmonic mean mass. That analysis is by our own code. There is no spin–orbit coupling, dispersion term, vibrational entropy or narrowing of the gap by vibrations.", "lab_check": {"result": "This kind missed most of the marks that were set before it was compared with measurements. Only its levels passed. The figures are HSE06's, mostly for Si, Ge and GaN, and no gate oxide or silicon nitride was checked.", "levels": "Passed in HSE06 and DD-r²SCAN, and missed in the other two. 55 of 57 were found, and missed by 0.13 eV on average (10% of the gap), and by up to 0.67. DD-r²SCAN's missed by 0.13, HISS's by 0.18 and r²SCAN's by 0.28. Differences within a host missed by 0.14 eV, which is 90% of their mean size, though those over 0.2 eV had the right sign in 93% of pairs. The only three in oxides (Ga₂O₃ and ZnO) were all about 0.4 eV too shallow (34 to 71% of their depth). HSE06's gaps of GaN and AlN are 8% too narrow, and the other hybrids' 5 to 16% too wide. Oxides' gaps may be further off.", "relaxation_energies": "Missed. 20 were too large by 0.17 eV on average (53% of the measured mean), as an offset and not a factor, and the other hybrids' were larger still. In GaN about 0.07 eV of that comes from how the measured ones are defined. Changes within a host were good to 28%, and those over 0.1 eV had the right sign in 96% of pairs. Ten phonon energies were 37% too low, largely as they leave out the ions beyond the cell.", "light": "Missed. All 16 energies were too low, by 0.45 eV on average (17%; DD-r²SCAN's missed by 12% and HISS's by 11%) and by up to 1.3 in ZnO, though changes over 0.2 eV within a host all had the right sign. Ten widths in GaN were within 11% on average, but their order was unreliable.", "cross_sections": "Missed badly. 30 of 44 got a value. The 16 that release under three times their relaxation energy were off by a median factor of 10, and by up to 10⁵. The other 14 were off by a median factor of about 6,000, and by up to 10¹⁰ or more, nearly all too low, as were all 7 at attractive centres.", "barriers": "Missed. The cross-sections' own had a value for only 11, which missed by 0.02 eV on average, or as much as their size. Of the 16 classical barriers on the curves, 8 were under 0.1 eV, and the rest were 0.12 to 2.3 eV. So a high barrier or a small cross-section here doesn't show that the real capture is slow."}, "known_error": "A random sample, of 69 levels of 25 defects, was repeated in HSE06 in a cell about twice as large, at one k-point. In gaps over 2 eV the levels moved by 0.3% of the gap on average, the relaxation energies by 1.5% of their mean and the barriers by 5% of theirs. In narrower gaps those were 1.3%, 7% and 27%, the last mostly in a few cases. Cross-sections typically moved under twofold, but at worst by over 10⁵ (in Ge). By the later, fuller set of those repeats, about one in nine distances between the minima, and one in seven Huang–Rhys factors, moved by 10% or more. Searching 26 crossings in all coordinates changed their barriers by about 20% of their mean, and lowered 5 by over 0.1 eV. In a small cell, VASP's HSE06 repeated 172 sums of the two relaxation energies to 0.3% of their mean in the wider gaps, and to 0.5% in the narrower. In one more it ended in another electronic state, and was 55% higher. A barrier that rests on an extended curve is rough. Searching 61 defects again, with three times the random moves, found a lower state at 7 of their 183 stable charges (4%).", "definitions": "Q is the mass-weighted distance along the straight line from the higher charge's minimum (x = 0) to the lower's (x = 1). A charge's relaxation energy is its energy at the other's structure above its own minimum. Its phonon energy is from the cell's curvature along Q about that minimum, and its Huang–Rhys factor counts the phonons in its relaxation. A barrier on the curves is the least classical energy at which the two states meet, with the carrier at its band's edge. Tunnelling or a crossing off the line can make a real activation energy far lower, and a repulsive centre's field adds to it. Marcus's is (released − λ)²/4λ, for the mean relaxation energy λ, where the two are within twofold. A capture is inverted if it releases more than the final charge's relaxation energy. Light's energies are vertical ones, between the level and that band's edge. They're given where they lie in the gap and both charges keep the carrier on the defect, and don't show that it glows. A width is at half height, for a Gaussian. It takes one vibration along the line for all those in the cell, and so is narrower than they would give wherever soft and stiff ones both take part. A cross-section is for direct capture by many phonons alone, into one final structure, and is the coefficient over √(3kT/m), with the density-of-states mass. It leaves out capture through excited or hydrogen-like states, other vibrations, Auger capture and light, so a real one can be far larger. The carrier is taken to be in its band, though many oxides trap holes by themselves. A host's atom between the sites, with an empty site beside it, has sometimes just swung aside by about 1 Å, with its bonds whole. A small v is a vacancy.", "notes_with_values_in_HSE06_unless_they_name_another_method": ["In this host HSE06 traps a hole with no defect, about 0.35 eV from its band's edge. So a defect binds one only by as much as its level is deeper than that."], "band_gap_eV": {"HSE06": 5.62, "DD-r²SCAN": 6.33, "HISS": 6.49, "r²SCAN": 4.47}, "level_above_valence_band_eV": {"HSE06": 3.7, "DD-r²SCAN": 3.98, "HISS": 3.89, "r²SCAN": 3.28}, "distance_between_the_minima_u½Å": {"HSE06": 1.95, "DD-r²SCAN": 1.96, "HISS": 2.02, "r²SCAN": 1.66}, "longest_move_of_an_atom_Å": {"HSE06": 0.17, "DD-r²SCAN": 0.17, "HISS": 0.18, "r²SCAN": 0.15}, "part_of_each_relaxation_energy_from_ions_beyond_the_cell_eV": 0.29, "states": [{"charge": 0, "net_spin_μB": 0, "structure_in_HSE06": "One Ti lies on a 7-fold site of Hf, with 7 O at 1.85 to 2.54 Å.", "relaxation_energy_eV": {"HSE06": 1.07, "DD-r²SCAN": 1.1, "HISS": 1.19, "r²SCAN": 0.93}, "phonon_energy_meV": {"HSE06": 45, "DD-r²SCAN": 46, "HISS": 47, "r²SCAN": 47}, "Huang_Rhys_factor": {"HSE06": 21.0, "DD-r²SCAN": 21.0, "HISS": 23.0, "r²SCAN": 17.0}}, {"charge": -1, "net_spin_μB": 1, "structure_in_HSE06": "One Ti lies on a 7-fold site of Hf, with 7 O at 2.04 to 2.41 Å.", "relaxation_energy_eV": {"HSE06": 1.12, "DD-r²SCAN": 1.16, "HISS": 1.26, "r²SCAN": 0.9}, "phonon_energy_meV": {"HSE06": 42, "DD-r²SCAN": 42, "HISS": 43, "r²SCAN": 44}, "Huang_Rhys_factor": {"HSE06": 23.0, "DD-r²SCAN": 24.0, "HISS": 26.0, "r²SCAN": 18.0}}], "electron_capture": {"reaction": "Ti_Hf(0) + e⁻ → Ti_Hf(-1)", "centre": "neutral", "energy_released_eV": {"HSE06": 1.91, "DD-r²SCAN": 2.35, "HISS": 2.61, "r²SCAN": 1.19}, "barrier_rests_on_an_extended_curve_in": "DD-r²SCAN and r²SCAN", "barrier_on_the_curves_eV": {"r²SCAN": 0.03}, "Marcus's_barrier_eV": {"HSE06": 0.15, "DD-r²SCAN": 0.33, "HISS": 0.39, "r²SCAN": 0.02}, "emitted_light_eV": {"HSE06": 0.79, "DD-r²SCAN": 1.2, "HISS": 1.35, "r²SCAN": 0.29}, "its_width_at_0_K_eV": {"HSE06": 0.57, "DD-r²SCAN": 0.59, "HISS": 0.62}, "absorbed_light_that_frees_the_carrier_eV": {"HSE06": 2.99, "DD-r²SCAN": 3.46, "HISS": 3.8, "r²SCAN": 2.12}, "direct_multiphonon_cross_section_at_300_K_cm²": {"HSE06": 1.6e-16, "DD-r²SCAN": 3.7e-18, "HISS": 1.7e-18, "r²SCAN": 2.3e-15}, "its_range_among_the_hybrids_in_decades": 2.0, "in_HSE06": {"coupling_eV_per_u½Å": 0.022, "coupling_taken_at": "Ti_Hf(-1)", "Sommerfeld_factor_at_300_K": 1.0, "coefficient_at_300_K_cm³_per_s": 1.4e-09, "cross_section_cm²": {"150 K": 1.3e-16, "450 K": 2.4e-16}, "its_activation_energy_near_300_K_eV": 0.02}}, "hole_capture": {"reaction": "Ti_Hf(-1) + h⁺ → Ti_Hf(0)", "centre": "attractive", "energy_released_eV": {"HSE06": 3.7, "DD-r²SCAN": 3.98, "HISS": 3.89, "r²SCAN": 3.28}, "barrier_on_the_curves_eV": {"DD-r²SCAN": "over 2.5"}, "Marcus's_barrier_eV": {"HSE06": 1.55, "DD-r²SCAN": 1.79, "HISS": 1.44, "r²SCAN": 1.53}, "emitted_light_eV": {"HSE06": 2.63, "DD-r²SCAN": 2.87, "HISS": 2.7, "r²SCAN": 2.35}, "its_width_at_0_K_eV": {"HSE06": 0.54, "DD-r²SCAN": 0.55, "HISS": 0.56, "r²SCAN": 0.52}, "absorbed_light_that_frees_the_carrier_eV": {"HSE06": 4.82, "DD-r²SCAN": 5.13, "HISS": 5.15, "r²SCAN": 4.18}, "doubts_on_the_cross_section": "In HSE06 the capture releases over three times its relaxation energy, where one vibration gives far too little, and other routes usually take over. An attractive centre often captures much faster through its hydrogen-like states.", "direct_multiphonon_cross_section_at_300_K_cm²": {"HSE06": "under 1e-24", "DD-r²SCAN": "under 1e-24", "HISS": "under 1e-24", "r²SCAN": "under 1e-24"}, "in_HSE06": {"coupling_eV_per_u½Å": 0.019, "coupling_taken_at": "Ti_Hf(0)", "Sommerfeld_factor_at_300_K": 9.0}}, "agreement_between_methods": {"the_level_lies": {"in the gap's upper half": "HSE06, DD-r²SCAN, HISS and r²SCAN"}, "the_lower_barrier_on_the_curves_is": {"the electron's": "HSE06, DD-r²SCAN, HISS and r²SCAN"}, "the_electron's_capture_is": {"inverted": "HSE06, DD-r²SCAN, HISS and r²SCAN"}, "the_hole's_capture_is": {"inverted": "HSE06, DD-r²SCAN, HISS and r²SCAN"}, "range_of_λ_among_the_hybrids_as_percent_of_its_mean": 11}, "atoms_in_HSE06": {"orbital_that_takes_the_carrier": "By Löwdin's projections at x = 0.5 and one k-point, which can make like atoms differ, it has 84% on Ti1 (mostly d), and 0% on the half of the atoms that is furthest from the defect.", "bonds_and_near_distances_that_change_most_Å_from_0_to_-1": ["O1–Ti1 1.847 → 2.035", "O2–Ti1 1.941 → 2.094", "Zr1–O1 2.268 → 2.117", "O7–Ti1 2.536 → 2.409", "O1–Hf1 2.236 → 2.111", "O4–Ti1 2.055 → 2.171"], "columns": "atom | place at x = 0, in Å from the defect's middle | move to x = 1, in Å | moments at x = 0 and 1, in μB | Bader charges likewise", "nearest_atoms": ["Ti1 | 0.00 0.00 0.00 | -0.03 -0.08 -0.01 | 0.00 0.88 | 2.44 2.11", "O1 | -0.93 1.42 -0.72 | -0.07 0.12 -0.06 | 0.00 0.01 | -1.28 -1.37", "O2 | 0.44 0.89 1.67 | 0.02 0.02 0.10 | 0.00 0.01 | -1.31 -1.34", "O3 | 1.63 0.91 -0.74 | 0.02 0.01 -0.05 | 0.00 0.01 | -1.33 -1.36", "O4 | 0.88 -1.37 -1.26 | 0.11 -0.11 -0.06 | 0.00 0.01 | -1.35 -1.38", "O5 | -1.39 -1.05 1.12 | -0.09 -0.03 0.06 | 0.00 0.01 | -1.36 -1.37", "O6 | 1.20 -1.44 1.22 | -0.03 0.00 -0.02 | 0.00 0.00 | -1.36 -1.37", "O7 | -1.76 -1.18 -1.40 | 0.05 0.03 0.03 | 0.00 0.01 | -1.35 -1.37", "Zr1 | -0.39 2.58 -2.60 | -0.03 -0.03 0.05 | 0.00 0.01 | 2.74 2.73", "Hf1 | -2.72 2.56 -0.03 | 0.03 0.00 -0.02 | 0.00 0.00 | 2.78 2.77"]}, "curves_in_HSE06": {"columns": "x | Q in u½Å | the cell's energy in eV above its own minimum, of Ti_Hf(0) | of Ti_Hf(-1). Brackets mark a point that the curve leaves out, as one charge's electrons are changing their state there or before it, and a dash one that wasn't obtained.", "points": ["-1.46 | -2.84 | 2.634 | –", "-1.12 | -2.18 | 1.430 | –", "-0.77 | -1.49 | 0.628 | (2.527)", "-0.40 | -0.78 | 0.161 | 1.667", "0.00 | 0.00 | 0.000 | 0.834", "0.25 | 0.49 | 0.055 | 0.463", "0.50 | 0.98 | 0.211 | 0.204", "0.75 | 1.46 | 0.458 | 0.050", "1.00 | 1.95 | 0.789 | 0.000", "1.42 | 2.76 | 1.509 | 0.137", "1.87 | 3.65 | 2.537 | 0.599", "2.33 | 4.55 | 3.838 | 1.405", "2.81 | 5.48 | 5.478 | 2.611"]}, "host_crystal": {"primitive_cell_Å": ["0.0000 5.0511 0.0000", "-0.0077 0.0000 5.0781", "5.2654 0.0000 -0.0080"], "supercell_matrix": [[-2, 1, -1], [1, -2, -1], [-1, -2, 1]], "nearest_image_Å": 12.5, "means_over_directions_in_r²SCAN": {"optical_permittivity": 4.88, "static_permittivity": 23.6, "mean_longitudinal_optical_phonon_meV": 83}, "masses_of_one_band_and_valley_in_HSE06": {"electron": {"density_of_states": 1.8, "harmonic_mean": 1.8}, "hole": {"density_of_states": 2.5, "harmonic_mean": 1.7}}}, "run_times": ["HSE06 relaxation and search for lower electronic states in our DFT code, 3 runs (144 atoms): 27 to 43 s each on one H100.", "HSE06 in our DFT code: both charges' relaxations, the points of both curves, and the searches for lower electronic states (144 atoms): 243 s on one H100.", "HSE06 relaxation of the perfect supercell, and band edges in the primitive cell, in our DFT code (144 atoms): 24 s on one H200.", "HSE06 electron–phonon couplings with the band edges in our DFT code (144 atoms): 169 s on one H100.", "DD-r²SCAN in our DFT code: both charges' relaxations, the points of both curves, and the searches for lower electronic states (144 atoms): 297 s on one H100.", "DD-r²SCAN relaxation of the perfect supercell, and band edges in the primitive cell, in our DFT code (144 atoms): 24 s on one H200.", "HISS in our DFT code: both charges' relaxations, the points of both curves, and the searches for lower electronic states (144 atoms): 289 s on one H100.", "HISS relaxation of the perfect supercell, and band edges in the primitive cell, in our DFT code (144 atoms): 34 s on one H200.", "r²SCAN in our DFT code: both charges' relaxations, the points of both curves, and the searches for lower electronic states (144 atoms): 965 s on 32 vCPUs (AMD EPYC 9755).", "r²SCAN relaxation of the perfect supercell, and band edges in the primitive cell, in our DFT code (144 atoms): 17 s on 32 vCPUs (AMD EPYC)."]}